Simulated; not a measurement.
{"formula": "LaAl2", "space_group": "Fd-3m", "property": "electron–phonon coupling and superconductivity", "method": {"name": "Harmonic phonons and their coupling to the electrons by linear response in r²SCAN, without spin–orbit coupling, and then the isotropic Eliashberg equations, with an assumed μ* of 0.13, the conventional value (arXiv:cond-mat/9604124), which we take at the phonons' root mean square energy", "program": "our DFT code", "known_error": "In our tests on 39 superconductors it gave 0.3 to 5.5 times the measured transition temperature, and typically 1.3 times, on 20 its λ was typically 1.5 times the value inferred from experiment, and a few metals that hardly superconduct, or don't, got transitions of up to 12 K."}, "notes": ["The mesh of phonons stands for a supercell 14 Å wide. The electrons' smearing of 0.4 eV, with which the phonons were calculated, can hide a weak charge-density wave. For the sums over the Fermi surface, the phonons and their coupling were interpolated onto a much denser mesh.", "Our own script gets the gap at 0 K, which is Δ and not 2Δ, from the isotropic transition by Mitrović's fit, the coherence length from that gap, and the penetration depth from λ and the plasma energy, as means over directions for a crystal without defects."], "caution": "The crystal's structure or ground state is in some doubt; see the notes after the results.", "structure": {"origin_choice": 2, "cell": {"a": 8.134}, "sites": [["La", "8a", 0.125, 0.125, 0.125], ["Al", "16d", 0.5, 0.5, 0.5]], "relaxed_in": "r²SCAN", "starting_structure": "a calculated one from the Materials Project"}, "values": {"electron_phonon_coupling_lambda": 0.63, "lambda_by_the_element_that_moves": {"La": 0.38, "Al": 0.26}, "three_lowest_branches_share_of_lambda_percent": 29, "most_strongly_coupled_share_of_the_zone_that_gives_half_of_lambda_percent": 47, "superconducting_temperature_K": 3.1, "superconducting_temperature_at_other_mu_star_K": {"0.10": 4.5, "0.16": 2.1}, "superconducting_temperature_anisotropic_K": 3.2, "superconducting_temperature_by_mcmillans_formula_K": 3.5, "superconducting_temperature_by_allen_and_dynes_formula_K": 3.6, "superconducting_gap_meV": 0.48, "gap_spread_percent": 21, "london_penetration_depth_nm": 67, "coherence_length_nm": 120, "sommerfeld_coefficient_with_phonon_enhancement_mJ_per_K2_per_mol_of_formula_units": 7.0, "states_of_both_spins_at_fermi_level_per_eV_per_atom": 0.6, "plasma_energy_eV": 3.8, "root_mean_square_fermi_speed_1e6_m_per_s": 0.45, "coupling_weighted_logarithmic_mean_phonon_energy_meV": 16, "coupling_weighted_root_mean_square_phonon_energy_meV": 20, "lambda_times_mean_square_phonon_energy_meV2": 240, "phonon_energy_below_which_half_of_lambda_lies_meV": 13, "highest_phonon_energy_meV": 39}, "measured": ["The measured superconducting critical temperature is 3.29 K, from the heat capacity, on a polycrystal (Hungsberg, thesis, 1970).", "The measured Sommerfeld coefficient is 11 mJ/K² per mole of formula units, from the low-temperature heat capacity, on a polycrystal (Hungsberg, thesis, 1970).", "A measured coefficient includes the enhancement of the electrons' mass by phonons and by spin fluctuations.", "Measured: Sommerfeld coefficient 3.67 mJ/(K² mol of atoms) (from the low-temperature heat capacity, on a polycrystal).", "Measured: Sommerfeld coefficient 3.67 mJ/(K²·mol of atoms) (cubic Laves, specific heat).", "Measured: superconducting temperature 3.24 K.", "Measured: superconducting temperature 3.23 K."], "ground_state": {"method": "r²SCAN", "program": "our DFT code", "energy_above_hull_meV_per_atom": 0, "magnetic_order": "none"}, "notes_on_the_results": {"notes": ["The anisotropic transition temperature is from equations that let the gap vary over the Fermi surface, and follow the density of states away from the Fermi level. At a quarter of that temperature, the middle 90% of the states at the Fermi level have gaps of 0.43 to 0.53 meV, a spread of 21% of their mean.", "With an eighth of the points on the mesh for the Fermi surface, λ comes out 2% higher, and the transition 0.2 K higher. The full mesh's density of states is within 3% of the converged one. The phonons' own mesh wasn't refined. At q = (0.5, 0.5, 0.5) in the reciprocal axes of the cell that is given, where a distortion would double the primitive cell, the phonons are merely interpolated, so an instability there could be missed.", "The remaining notes are on the crystal's structure and ground state.", "Only estimates put some other structures of this formula higher, so one may still be lower. They rest partly on a stored DFT result in VASP's r²SCAN, shifted by a fit to the scale of our DFT code's r²SCAN, and partly on a structure that a learned potential relaxed, and DFT didn't."]}, "run_times": {"this_property": ["Our DFT code, r²SCAN single point, 2 runs (6 atoms): 3 s (4×4×4 k-mesh) and 10 s (9×9×9 k-mesh) on 4 vCPUs.", "Our DFT code, r²SCAN relaxation (6 atoms, 7×7×7 k-mesh, 2 steps): 6 s on 4 vCPUs (Intel Xeon 6975P-C).", "Our DFT code, r²SCAN DFPT electron–phonon coupling with its ground state, Boltzmann resistivity and Eliashberg equations (6 atoms, 432 k-points, 16-point q-mesh, 16,000-point fine k- and q-mesh): 39 min on 16 vCPUs (AMD EPYC).", "Together these used 10 vCPU-hours."]}}